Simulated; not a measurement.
{"material": "amorphous Al₀.₆Zr₀.₄O₁.₄₆N₀.₁₆ on GaN", "family": "amorphous insulators on GaN and silicon carbide", "design": {"channel": "GaN", "host": "Al", "guest": "Zr", "share": 0.4, "nitrogen": 0.1}, "what": "one cell of amorphous Al₀.₆Zr₀.₄O₁.₄₆N₀.₁₆", "formula": "Al27Zr18N7O66", "method": "Quenched from the melt with the learned potential PET-MAD, which also gave the vibrations, and relaxed with its cell in r²SCAN (our DFT code). The gap with vibrations is from one snapshot, so its difference from the gap at rest is noisy. A gap is at Γ. It passes over one filled level for every 20 anions, and up to as many empty ones that are spread over fewer than ten atoms. The optical permittivity is from r²SCAN in VASP.", "check_against_measurements": {"summary": "Barriers for holes were compared with 18 photoemission values from three groups, mostly of simple oxides on GaN. A change of insulator within one group's values was 0.63 eV off, against 1.03 eV for predicting no change, but among the metal oxides alone it was hardly better than predicting no change. Barriers for electrons failed the same check (1.6 eV off, no better than no change), and oxynitrides, the interface's own dipole and the other properties are unchecked.", "properties": {"barrier for holes": {"bar": "missed, with an error in a change of 0.63 eV, where 0.5 was allowed and predicting no change gives 1.03", "least_change_taken_as_resolved": "0.65 eV"}}, "failed": {"barrier for electrons": "an error in a change of 1.63 eV, against a bar of 0.50 and 1.60 for predicting no change"}}, "known_limit": "Against 12 measured cases on GaN and SiC, ten of this method's conduction edges were within about 0.8 eV, as often high as low. MgO's was about 3 eV too low, and that of an oxide of Al and Ti 1.5 eV too high. So a change in the barrier for electrons between insulators was no better than predicting none.", "caveats": ["By our own rule, a cell is partly crystallised if its cations' strongest Bragg peak is over half a perfect crystal's. Glassy ones have 0.15 to 0.4 of it, and some lie between.", "The hybrid's gaps of these glasses can miss those of real films by about 2 eV either way. Silica's is 9.9 eV against a measured 8.9 (Afanas'ev and Stesmans, 2000), and MgO's barriers on GaN are 2.3 eV for holes and 0.1 for electrons, against a measured 1.2 and 2.8 (Supardan and colleagues, 2019)."], "quench_ps": 14.4, "partly_crystallised": false, "density_g_cm3": 4.077, "optical_permittivity_zz": 3.685, "gap_ev": {"r2scan": 3.802, "hse06": 4.695, "dielectric_dependent_pbe0": 5.637, "dielectric_dependent_pbe0_with_vibrations": 5.622}, "cations": {"Al": {"anions_around": 4.222, "median_bond_angstrom": 1.79}, "Zr": {"anions_around": 6.278, "median_bond_angstrom": 2.154}}, "largest_force_left_ev_angstrom": 0.052, "structure_from_learned_potential": {"lattice_angstrom": [[11.268, 0.0, 0.0], [0.0, 11.268, 0.0], [0.0, 0.0, 11.268]], "sites_fractional": [["O", 0.3711, 0.2723, 0.5331], ["O", 0.3774, 0.3683, 0.313], ["O", 0.7268, 0.9135, 0.4967], ["O", 0.8051, 0.5873, 0.4723], ["Al", 0.3019, 0.3087, 0.6726], ["Al", 0.0689, 0.25, 0.5144], ["Al", 0.8149, 0.3899, 0.8945], ["Al", 0.7164, 0.7696, 0.1375], ["O", 0.5739, 0.9727, 0.3245], ["O", 0.221, 0.0906, 0.9465], ["O", 0.5644, 0.7806, 0.1017], ["Al", 0.9222, 0.1294, 0.6924], ["Zr", 0.6667, 0.1427, 0.5691], ["O", 0.9559, 0.7236, 0.318], ["Al", 0.831, 0.5715, 0.0989], ["Zr", 0.7707, 0.4122, 0.4306], ["Al", 0.8697, 0.6288, 0.6084], ["O", 0.1874, 0.465, 0.2467], ["O", 0.3189, 0.1713, 0.7506], ["Al", 0.9846, 0.2384, 0.9227], ["O", 0.3747, 0.3105, 0.0805], ["Al", 0.42, 0.6039, 0.6369], ["O", 0.7457, 0.0879, 0.097], ["Al", 0.5898, 0.3797, 0.6891], ["O", 0.8129, 0.7174, 0.0248], ["O", 0.3247, 0.5929, 0.7595], ["Al", 0.0683, 0.5057, 0.9724], ["Zr", 0.7028, 0.0931, 0.8951], ["O", 0.1344, 0.5929, 0.4701], ["O", 0.4952, 0.0701, 0.14], ["O", 0.2098, 0.3994, 0.7629], ["O", 0.7383, 0.6371, 0.2217], ["O", 0.8313, 0.2302, 0.8756], ["Al", 0.3026, 0.3909, 0.4474], ["O", 0.1831, 0.7037, 0.2797], ["O", 0.2084, 0.9555, 0.7044], ["O", 0.9618, 0.9859, 0.6392], ["O", 0.4312, 0.362, 0.7617], ["O", 0.6984, 0.4391, 0.7974], ["Al", 0.326, 0.469, 0.8591], ["Zr", 0.12, 0.9725, 0.0572], ["Zr", 0.7938, 0.7652, 0.3969], ["O", 0.4559, 0.491, 0.9523], ["Zr", 0.3349, 0.1367, 0.0878], ["N", 0.9448, 0.9503, 0.0256], ["O", 0.1819, 0.1243, 0.1685], ["O", 0.6115, 0.7279, 0.3871], ["O", 0.9714, 0.5224, 0.6462], ["Zr", 0.331, 0.4817, 0.1462], ["N", 0.6179, 0.4616, 0.3702], ["Zr", 0.5827, 0.3802, 0.0362], ["Al", 0.0737, 0.7506, 0.8241], ["Zr", 0.5535, 0.8622, 0.831], ["O", 0.9867, 0.2282, 0.075], ["O", 0.5587, 0.5388, 0.6615], ["O", 0.1742, 0.363, 0.5454], ["O", 0.3684, 0.8272, 0.8422], ["O", 0.9356, 0.8162, 0.8079], ["Zr", 0.1482, 0.0668, 0.3394], ["Al", 0.2997, 0.8019, 0.9842], ["O", 0.9376, 0.0735, 0.2694], ["Zr", 0.6396, 0.1197, 0.2427], ["O", 0.1513, 0.7379, 0.6868], ["Al", 0.6551, 0.5927, 0.7758], ["O", 0.6961, 0.3297, 0.5734], ["O", 0.1016, 0.9243, 0.2276], ["O", 0.5851, 0.2856, 0.1876], ["O", 0.0754, 0.2395, 0.3575], ["O", 0.3898, 0.84, 0.3614], ["Zr", 0.1402, 0.5423, 0.6598], ["O", 0.0464, 0.1515, 0.801], ["N", 0.3915, 0.7573, 0.5813], ["N", 0.7531, 0.447, 0.0319], ["Al", 0.5296, 0.3411, 0.324], ["Al", 0.8604, 0.8439, 0.9406], ["O", 0.8953, 0.7743, 0.5541], ["O", 0.7819, 0.8777, 0.2276], ["Al", 0.8647, 0.9941, 0.1561], ["O", 0.5739, 0.238, 0.925], ["O", 0.3224, 0.0867, 0.3547], ["N", 0.7649, 0.0748, 0.7069], ["O", 0.7741, 0.2382, 0.3315], ["O", 0.0752, 0.6008, 0.8507], ["Al", 0.1038, 0.9649, 0.5849], ["Al", 0.5019, 0.6367, 0.0177], ["Zr", 0.9366, 0.2505, 0.242], ["Al", 0.4695, 0.1918, 0.8077], ["Al", 0.1966, 0.0865, 0.7945], ["Al", 0.4196, 0.1408, 0.4603], ["O", 0.927, 0.4257, 0.3205], ["O", 0.4121, 0.6056, 0.3], ["O", 0.934, 0.2406, 0.5853], ["Zr", 0.0533, 0.5583, 0.3057], ["Al", 0.0827, 0.8106, 0.3256], ["O", 0.5368, 0.5372, 0.1411], ["O", 0.126, 0.8961, 0.4482], ["Al", 0.2915, 0.8107, 0.7025], ["O", 0.5792, 0.6793, 0.8833], ["N", 0.3156, 0.9252, 0.09], ["O", 0.2218, 0.4729, 0.9928], ["O", 0.5037, 0.0409, 0.5492], ["O", 0.5678, 0.2183, 0.6911], ["Al", 0.5788, 0.5952, 0.2915], ["Zr", 0.4516, 0.8951, 0.2023], ["O", 0.3535, 0.673, 0.0518], ["O", 0.1496, 0.8223, 0.9423], ["O", 0.1397, 0.1101, 0.5312], ["Zr", 0.533, 0.8668, 0.488], ["O", 0.9757, 0.3954, 0.9026], ["O", 0.5229, 0.0424, 0.8475], ["Zr", 0.3054, 0.6817, 0.4128], ["Zr", 0.8025, 0.8808, 0.6768], ["O", 0.9889, 0.5521, 0.1062], ["O", 0.7695, 0.6746, 0.7177], ["O", 0.3457, 0.5216, 0.5249], ["O", 0.6069, 0.8474, 0.6696], ["O", 0.5522, 0.2024, 0.3986], ["N", 0.7223, 0.9102, 0.8834]]}, "structure_after_r2scan": {"lattice_angstrom": [[11.304, -0.102, 0.038], [-0.102, 11.348, -0.264], [0.038, -0.264, 11.197]], "sites_fractional": [["O", 0.3564, 0.267, 0.5364], ["O", 0.3675, 0.3624, 0.3171], ["O", 0.7283, 0.9162, 0.4964], ["O", 0.8071, 0.5881, 0.4681], ["Al", 0.318, 0.2985, 0.6869], ["Al", 0.0612, 0.2514, 0.5205], ["Al", 0.8161, 0.3877, 0.8898], ["Al", 0.7152, 0.7678, 0.1392], ["O", 0.5779, 0.9756, 0.3208], ["O", 0.2168, 0.0889, 0.9504], ["O", 0.565, 0.7837, 0.1055], ["Al", 0.9176, 0.1348, 0.7045], ["Zr", 0.6753, 0.1405, 0.5666], ["O", 0.9585, 0.7216, 0.3176], ["Al", 0.8324, 0.5738, 0.0972], ["Zr", 0.7652, 0.414, 0.4258], ["Al", 0.8721, 0.6333, 0.6061], ["O", 0.18, 0.4629, 0.2362], ["O", 0.3299, 0.1655, 0.7619], ["Al", 0.9915, 0.2457, 0.924], ["O", 0.374, 0.3105, 0.0788], ["Al", 0.4206, 0.6037, 0.6385], ["O", 0.7472, 0.0843, 0.0984], ["Al", 0.5913, 0.3781, 0.6868], ["O", 0.8087, 0.7143, 0.0211], ["O", 0.3257, 0.5902, 0.7611], ["Al", 0.0702, 0.5109, 0.9722], ["Zr", 0.7087, 0.0893, 0.9], ["O", 0.1362, 0.5972, 0.4681], ["O", 0.4909, 0.0736, 0.1431], ["O", 0.2162, 0.393, 0.7561], ["O", 0.7418, 0.6396, 0.2221], ["O", 0.8409, 0.2274, 0.8684], ["Al", 0.293, 0.3858, 0.4535], ["O", 0.1856, 0.7022, 0.2798], ["O", 0.2072, 0.958, 0.7015], ["O", 0.9594, 0.9896, 0.6506], ["O", 0.4403, 0.362, 0.7675], ["O", 0.7031, 0.4407, 0.7934], ["Al", 0.3269, 0.4718, 0.8589], ["Zr", 0.1154, 0.9723, 0.0585], ["Zr", 0.7964, 0.7642, 0.3948], ["O", 0.4526, 0.4924, 0.9569], ["Zr", 0.3316, 0.1347, 0.0916], ["N", 0.9424, 0.9467, 0.0247], ["O", 0.1798, 0.1247, 0.175], ["O", 0.6128, 0.7271, 0.3876], ["O", 0.9734, 0.531, 0.643], ["Zr", 0.3282, 0.4773, 0.1451], ["N", 0.6142, 0.4626, 0.3666], ["Zr", 0.5834, 0.3847, 0.0384], ["Al", 0.0744, 0.7465, 0.8225], ["Zr", 0.5538, 0.8588, 0.8292], ["O", 0.9909, 0.2316, 0.075], ["O", 0.5571, 0.5351, 0.6615], ["O", 0.1555, 0.3757, 0.533], ["O", 0.3677, 0.8328, 0.8394], ["O", 0.9371, 0.8078, 0.8044], ["Zr", 0.1457, 0.0655, 0.3434], ["Al", 0.2995, 0.8063, 0.9821], ["O", 0.9406, 0.0723, 0.2681], ["Zr", 0.6358, 0.1245, 0.2415], ["O", 0.1559, 0.7339, 0.6871], ["Al", 0.657, 0.5919, 0.7744], ["O", 0.6963, 0.3295, 0.5678], ["O", 0.1031, 0.9203, 0.2269], ["O", 0.5831, 0.2894, 0.1858], ["O", 0.0724, 0.235, 0.3627], ["O", 0.3934, 0.8361, 0.3622], ["Zr", 0.144, 0.5374, 0.6561], ["O", 0.0538, 0.1578, 0.802], ["N", 0.3929, 0.7552, 0.5815], ["N", 0.7543, 0.4455, 0.0302], ["Al", 0.5197, 0.3417, 0.3237], ["Al", 0.8585, 0.8373, 0.9367], ["O", 0.8946, 0.7773, 0.5531], ["O", 0.7855, 0.8754, 0.2305], ["Al", 0.8622, 0.9905, 0.1578], ["O", 0.5868, 0.2392, 0.9233], ["O", 0.3216, 0.076, 0.3572], ["N", 0.759, 0.0749, 0.7082], ["O", 0.7731, 0.2362, 0.3305], ["O", 0.0809, 0.5992, 0.8502], ["Al", 0.0983, 0.9712, 0.5876], ["Al", 0.4999, 0.6405, 0.0184], ["Zr", 0.9401, 0.2475, 0.2436], ["Al", 0.4828, 0.185, 0.8104], ["Al", 0.1989, 0.0881, 0.798], ["Al", 0.4194, 0.1383, 0.4614], ["O", 0.9256, 0.4231, 0.3178], ["O", 0.4096, 0.5968, 0.3003], ["O", 0.9266, 0.2358, 0.5921], ["Zr", 0.0518, 0.5571, 0.3066], ["Al", 0.0858, 0.8092, 0.3228], ["O", 0.5411, 0.5454, 0.1391], ["O", 0.1202, 0.9001, 0.449], ["Al", 0.2901, 0.816, 0.6994], ["O", 0.5768, 0.6797, 0.8819], ["N", 0.3157, 0.933, 0.089], ["O", 0.2214, 0.4739, 0.9899], ["O", 0.5064, 0.0423, 0.5451], ["O", 0.5675, 0.2176, 0.6847], ["Al", 0.5768, 0.5949, 0.2927], ["Zr", 0.4477, 0.8991, 0.2039], ["O", 0.3546, 0.6837, 0.0497], ["O", 0.1495, 0.8228, 0.9421], ["O", 0.1343, 0.115, 0.5373], ["Zr", 0.5349, 0.8676, 0.4867], ["O", 0.9764, 0.3985, 0.9028], ["O", 0.5308, 0.0398, 0.851], ["Zr", 0.3047, 0.6785, 0.4142], ["Zr", 0.801, 0.8828, 0.6772], ["O", 0.989, 0.5589, 0.105], ["O", 0.7659, 0.6764, 0.713], ["O", 0.34, 0.5205, 0.5268], ["O", 0.6053, 0.847, 0.6663], ["O", 0.5443, 0.2074, 0.3962], ["N", 0.7257, 0.9073, 0.8778]]}, "run_times": ["r²SCAN and HSE06 on the channel's crystal in our DFT code (4 atoms): 11 s on 16 vCPUs (Intel Xeon).", "melt, quench and vibrations of the glass with PET-MAD, 6 runs (118 atoms): 1,166 to 4,016 s each on 4 vCPUs (AMD EPYC, Intel Xeon).", "r²SCAN relaxation of the glass in our DFT code, 6 runs (118 atoms): 136 to 766 s each on 16 vCPUs (AMD EPYC, Intel Xeon).", "levels of the glass in our DFT code, once with HSE06 and twice with dielectric-dependent PBE0, 6 runs (118 atoms): 195 to 764 s each on 16 vCPUs (AMD EPYC, Intel Xeon).", "melt and quench of the insulator on the channel with PET-MAD, 10 runs (295 atoms): 1,204 to 1,750 s each on 16 vCPUs (AMD EPYC, Intel Xeon).", "r²SCAN relaxation of the stack in our DFT code, 10 runs (385 atoms): 396 to 827 s each on 16 vCPUs (Intel Xeon)."]}